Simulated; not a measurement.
{"formula": "Ba3(AsO4)2", "space_group": "R-3m", "property": "point defect", "of": {"defect": "interstitial O"}, "method": {"name": "DD-RSH-CAM supercell at one k-point, with the atoms held where r²SCAN left them after a search in PBEsol, and corrected for its size", "program": "VASP 6.6.1, with our DFT code for the band gap and the permittivities, and pydefect 0.10.1 for the correction", "known_error": "This sort of defect wasn't checked systematically, but donors' levels deeper than 0.1 eV were 0.4 eV from measured ones on average, and anion vacancies' 0.2 eV."}, "notes": ["Charges from +2 to −2 were calculated, in a supercell of 52 atoms whose images lie 9.7 Å apart. There, at one mean-value k-point, away from Γ, VASP relaxed 18 defect structures with PBEsol, and then, with r²SCAN, the best at each charge that the defect held. A relaxation stops, often at its first step in the second functional, once it is predicted to gain under 4 meV more in the first or 8 meV in the second, and that gain is counted. One that runs out of steps may have up to 50 meV left. The size correction (after Kumagai and Oba) uses a static permittivity of 10 to 23 by axis.", "Each charge's spin was chosen at a k-point that splits degenerate levels, and in PBEsol unless another came close there, so a higher one may be the true one. Only its likeliest places were calculated, so a lower one may have been missed. Only the nearest neighbours are listed, so longer bonds may be left out.", "The remaining notes are on the crystal's structure and ground state.", "The gap in r²SCAN is typically 20 to 30% too narrow, by our tests."], "caution": "Some of these results are doubtful; see the notes after them.", "structure": {"cell": {"a": 5.783, "c": 21.291}, "sites": [["Ba", "3a", 0, 0, 0], ["Ba", "6c", 0, 0, 0.2061], ["As", "6c", 0, 0, 0.4071], ["O", "6c", 0, 0, 0.3279], ["O", "18h", 0.1595, 0.8405, 0.5659]], "relaxed_in": "r²SCAN", "starting_structure": "a measured one from the Crystallography Open Database"}, "values": {"host_band_gap_eV": 8.31, "stable_charges": [2, 1, 0, -1, -2], "transition_levels": [{"charges": "+2/+1", "above_valence_band_eV": 1.97, "below_conduction_band_eV": 6.34}, {"charges": "+1/0", "above_valence_band_eV": 2.79, "below_conduction_band_eV": 5.52}, {"charges": "0/-1", "above_valence_band_eV": 4.5, "below_conduction_band_eV": 3.81}, {"charges": "-1/-2", "above_valence_band_eV": 4.62, "below_conduction_band_eV": 3.69}]}, "ground_state": {"method": "r²SCAN", "program": "our DFT code", "energy_above_hull_meV_per_atom": 0, "magnetic_order": "none"}, "notes_on_the_results": {"notes": ["VASP then ran DD-RSH-CAM on five of the defect's structures and on the perfect cell, with the atoms held. Those are the states that were stable in r²SCAN or might become so, and the hybrid hasn't tested any other charge. The valence-band top is the perfect cell's highest level, moved by r²SCAN's step from its k-point to the true top, and the gap of 8.3 eV is DD-RSH-CAM's by our DFT code. DD-RSH-CAM's share of exact exchange falls from 100% at short range to 30% at long range, which is the inverse of the crystal's electronic permittivity, and is half way between at 0.3 Å.", "As the Fermi level rises through the gap, the defect's charge goes from +2 to +1, then 0, then −1, then −2. (+2/+1) lies 1.97 eV above the valence-band top and 6.34 eV below the conduction-band bottom. (+1/0) lies 2.79 eV above the valence-band top and 5.52 eV below the conduction-band bottom. (0/−1) lies 4.50 eV above the valence-band top and 3.81 eV below the conduction-band bottom. (−1/−2) lies 4.62 eV above the valence-band top and 3.69 eV below the conduction-band bottom.", "Counting from the valence-band top, the study from r²SCAN's energies, in HSE06's gap of 6.3 eV, has (+2/+1) at 0.67 eV; (+1/0) at 1.47 eV; (0/−1) at 2.95 eV; (−1/−2) at 3.11 eV. That puts (+2/+1) 5.61 eV, (+1/0) 4.81 eV, (0/−1) 3.33 eV and (−1/−2) 3.18 eV below HSE06's conduction-band bottom.", "At a charge of −2, it has 1 As at 1.83 Å and 1 Ba at 2.68 Å, and 2 O atoms have moved 0.8 Å away from it. At a charge of −1, with one unpaired electron and 66% of the atoms' spin on one O, it has 2 As at 1.95 to 2.73 Å, 1 O at 2.12 Å and 1 Ba at 2.88 Å, and one O atom has moved 0.8 Å away from it. At a charge of 0, it has 1 O at 1.54 Å. At a charge of +1, with one unpaired electron and 69% of the atoms' spin on one O, it has 1 O at 1.38 Å. At a charge of +2, it has 2 O at 1.44 to 1.50 Å, and one O atom has moved 0.7 Å towards it.", "At a charge of +1, DD-RSH-CAM leaves a force of 2.9 eV/Å, net of any in the perfect cell, on an atom, so that state might gain up to some tenths of an eV by relaxing.", "In r²SCAN another spin lay about as low at a charge of +2. The hybrid wasn't run with that spin, so such a charge may be more stable than it seems here.", "The charge −1 is stable by only 0.06 eV, which is within this method's error, so it may not be stable at all. In the study in r²SCAN, the last hole at a charge of +2 is bound hardly more deeply, if at all, than one that traps itself in the perfect crystal, which gains 0.98 eV with its self-interaction avoided. So it may belong or pass to the host, and that charge may not be stable. In our tests on nine oxides of Zn, Cd or main-group metals, DD-RSH-CAM's gap was always wider than the measured one, by 0.7 eV on average. So this gap may be too wide, and levels may lie nearer one edge or both than is given."]}, "run_times": {"this_property": ["Our DFT code, r²SCAN DFPT permittivity and Born charges with their ground state (13 atoms, 4×4×4 k-mesh, further k-points of its own for the field's response): 12 s on 16 vCPUs (AMD EPYC).", "Our DFT code, RPA@r²SCAN dielectric matrix at one q-point with its ground state (13 atoms, 4 k-points, 858 empty bands, 150 eV screening cutoff): 13 s on 16 vCPUs (AMD EPYC).", "Our DFT code, DD-RSH-CAM single point (13 atoms, 25 k-points): 21 s on 16 vCPUs (AMD EPYC).", "Our DFT code, DD-RSH-CAM's screened stand-in single point with band energies (13 atoms, 25 k-points, bands at 1 k-point): 29 s on 16 vCPUs (AMD EPYC).", "Our DFT code, r²SCAN single point (13 atoms, 4×4×4 k-mesh): 7 s on 4 vCPUs (AMD EPYC).", "Our DFT code, HSE06 single point with band energies (13 atoms, 25 k-points, bands at 1 k-point): 20 s on 16 vCPUs (AMD EPYC).", "Our DFT code, r²SCAN single point with band energies (13 atoms, 108 k-points, bands at 4 k-points): 11 s on 4 vCPUs (AMD EPYC).", "Our DFT code, r²SCAN DFPT Γ-point phonons, permittivity and Born charges with their ground state (13 atoms, 4×4×4 k-mesh, further k-points of its own for the field's response): 24 s on 16 vCPUs (AMD EPYC).", "pydefect, finite-size charge corrections, 22 runs: 1 to 4 s each on 4 vCPUs, summing to 52 s.", "Its runs, timed or not, include those on the perfect crystal, and the semilocal search for the defect's structures."]}}